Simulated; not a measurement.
{"material": "amorphous Al₀.₅Hf₀.₅O₁.₂₇N₀.₃₂ on InSb", "family": "amorphous insulators on silicon, germanium and other cubic channels", "design": {"channel": "InSb", "host": "Al", "guest": "Hf", "share": 0.5, "nitrogen": 0.2}, "what": "one periodic stack of amorphous Al₀.₅Hf₀.₅O₁.₂₇N₀.₃₂ and InSb(001), with two interfaces", "formula": "Al38Hf38In48N26O106Sb40", "method": "A stack is periodic, with two abrupt interfaces on InSb(001), and has no native oxide, interlayer, hydrogen or fixed charge. Both of the channel's faces end in In. The insulator has just enough extra anions to take the electrons of the faces' cut bonds. The insulator was melted and quenched between the faces by the learned potential PET-MAD, with every mass set to 25 u, under restraints that keep the channel whole, its back bonds free of anions, the anions apart and the film unpolarised. Then r²SCAN relaxed it for up to about eight steps at one k-point, with the channel's inner planes held, and lined up the two sides by the potentials at their atoms. The insulator's edges are medians over 6 cells of the glass alone, which PET-MAD quenched and r²SCAN relaxed. They are from PBE0 with 1/ε∞ of exact exchange, in one snapshot of PET-MAD's zero-point and 300 K vibrations. The channel's edges are HSE06's at r²SCAN's lattice, with the valence edge raised as spin–orbit coupling raises r²SCAN's. The code is our DFT code, but for the channel's lattice and spin–orbit shift and the glass's ε∞, which are VASP's.", "check_against_measurements": {"summary": "This method failed its check, against internal photoemission from one group on 12 channels and photoemission from seven groups on silicon. Between channels, a change in the insulator's conduction edge over the channel's valence edge was 0.68 eV off (root mean square), where 0.5 was allowed and predicting no change gives 0.70. A change of insulator was 0.69 eV off for electrons, against 0.64, and 0.87 for holes, against 0.92. Without silica, both were about twice as far off as predicting no change. Against internal photoemission, the conduction edges of insulators other than silica lay 0.5 eV too low on silicon, on average, and 0.5 eV too high on germanium. Barriers for holes were 0.7 eV too high on average, and Al₂O₃'s and HfO₂'s on silicon 0.9 to 2.3 eV too high. Nine of the alloy channels weren't compared, SiGe among them. The channel's gap, which the barrier for electrons subtracts, is unchecked, as are the density, the permittivity and the bonds.", "properties": {}}, "caveats": ["The potential feels no long-range field, and it sets where the ions near the interface end up, and so the interface's dipole. Melting eight pairs again in r²SCAN moved their mean barriers by up to 0.7 eV, and the standard errors leave that out.", "A stack has a gap if r²SCAN gives it over 0.3 eV at its one k-point. The others are averaged in, and the mean is unsound if they are the majority.", "By our own rule, a cell is partly crystallised if its cations' strongest Bragg peak is over half a perfect crystal's. Glassy ones have 0.15 to 0.4 of it, and some lie between.", "The hybrid's gaps of these glasses can miss those of real films by about 2 eV either way. Silica's is 9.9 eV against a measured 8.9 (Afanas'ev and Stesmans, 2000)."], "caution": "Some of these results are doubtful; see the notes after them.", "against_photoemission": "This very pair wasn't compared. In the check's Al₂O₃ on InSb, the insulator's conduction edge over the channel's valence edge is 0.12 eV above one group's measured value, and the barrier for holes is 0.94 eV above what follows from that group's gap of the insulator. Nitrogen moves the valence edge, and this design may miss by another amount.", "this_stack": {"electron_barrier_ev": 2.322, "hole_barrier_ev": 3.17, "r2scan_gap_at_one_k_point_ev": 0.794}, "mean_of_all_stacks": {"electron_barrier_ev": 2.997, "hole_barrier_ev": 2.497, "percent_with_a_gap": 90.0}, "partly_crystallised": false, "strongest_bragg_peak_of_the_cations": 0.212, "mean_atom_of_the_channel_faces": {"bonds_to_insulator_anions": 2.125, "bonds_to_insulator_cations": 0.688, "bonds_along_the_face": 0.0, "share_with_under_four_bonds": 0.062}, "largest_force_left_ev_angstrom": 0.128, "quench_ps": 14.1, "structure_from_learned_potential": {"lattice_angstrom": [[13.113, 0.0, 0.0], [0.0, 13.113, 0.0], [0.0, 0.0, 34.07]], "sites_fractional": [["In", 0.9774, 0.9796, 0.4805], ["In", 0.3551, 0.2473, 0.5033], ["In", 0.9952, 0.5209, 0.478], ["In", 0.2376, 0.7098, 0.4964], ["In", 0.5057, 0.0395, 0.4746], ["In", 0.7254, 0.2015, 0.4759], ["In", 0.4959, 0.4827, 0.4811], ["In", 0.7667, 0.8164, 0.4721], ["Sb", 0.1333, 0.3773, 0.4439], ["Sb", 0.365, 0.1474, 0.429], ["Sb", 0.1313, 0.8675, 0.4393], ["Sb", 0.3691, 0.6193, 0.438], ["Sb", 0.6307, 0.3701, 0.4323], ["Sb", 0.8852, 0.1277, 0.4295], ["Sb", 0.6057, 0.8886, 0.427], ["Sb", 0.8674, 0.6486, 0.4334], ["In", 0.0111, 0.2666, 0.3879], ["In", 0.2415, 0.9967, 0.3866], ["In", 0.0068, 0.7584, 0.3852], ["In", 0.2391, 0.4923, 0.3873], ["In", 0.5045, 0.2558, 0.3826], ["In", 0.7533, 0.0051, 0.3843], ["In", 0.4925, 0.7454, 0.385], ["In", 0.7529, 0.5037, 0.3857], ["Sb", 0.125, 0.125, 0.3368], ["Sb", 0.375, 0.375, 0.3368], ["Sb", 0.125, 0.625, 0.3368], ["Sb", 0.375, 0.875, 0.3368], ["Sb", 0.625, 0.125, 0.3368], ["Sb", 0.875, 0.375, 0.3368], ["Sb", 0.625, 0.625, 0.3368], ["Sb", 0.875, 0.875, 0.3368], ["In", 0.0, 0.0, 0.2887], ["In", 0.25, 0.25, 0.2887], ["In", 0.0, 0.5, 0.2887], ["In", 0.25, 0.75, 0.2887], ["In", 0.5, 0.0, 0.2887], ["In", 0.75, 0.25, 0.2887], ["In", 0.5, 0.5, 0.2887], ["In", 0.75, 0.75, 0.2887], ["Sb", 0.125, 0.375, 0.2406], ["Sb", 0.375, 0.125, 0.2406], ["Sb", 0.125, 0.875, 0.2406], ["Sb", 0.375, 0.625, 0.2406], ["Sb", 0.625, 0.375, 0.2406], ["Sb", 0.875, 0.125, 0.2406], ["Sb", 0.625, 0.875, 0.2406], ["Sb", 0.875, 0.625, 0.2406], ["In", 0.0, 0.25, 0.1924], ["In", 0.25, 0.0, 0.1924], ["In", 0.0, 0.75, 0.1924], ["In", 0.25, 0.5, 0.1924], ["In", 0.5, 0.25, 0.1924], ["In", 0.75, 0.0, 0.1924], ["In", 0.5, 0.75, 0.1924], ["In", 0.75, 0.5, 0.1924], ["Sb", 0.125, 0.125, 0.1443], ["Sb", 0.375, 0.375, 0.1443], ["Sb", 0.125, 0.625, 0.1443], ["Sb", 0.375, 0.875, 0.1443], ["Sb", 0.625, 0.125, 0.1443], ["Sb", 0.875, 0.375, 0.1443], ["Sb", 0.625, 0.625, 0.1443], ["Sb", 0.875, 0.875, 0.1443], ["In", 0.0037, 0.9952, 0.096], ["In", 0.249, 0.2529, 0.0962], ["In", 0.9947, 0.505, 0.0957], ["In", 0.2455, 0.7536, 0.0977], ["In", 0.4983, 0.0044, 0.0971], ["In", 0.7412, 0.2564, 0.0964], ["In", 0.502, 0.4994, 0.0948], ["In", 0.7525, 0.7471, 0.0935], ["Sb", 0.1251, 0.3837, 0.0526], ["Sb", 0.3953, 0.1473, 0.0494], ["Sb", 0.1219, 0.8656, 0.0444], ["Sb", 0.3871, 0.6492, 0.0521], ["Sb", 0.6094, 0.3623, 0.0425], ["Sb", 0.881, 0.1354, 0.053], ["Sb", 0.6243, 0.8824, 0.0486], ["Sb", 0.8724, 0.6194, 0.0389], ["In", 0.9879, 0.2677, 0.0007], ["In", 0.2761, 0.9971, 0.0165], ["In", 0.0309, 0.7143, 0.9888], ["In", 0.2618, 0.5209, 0.0091], ["In", 0.507, 0.2301, 0.9771], ["In", 0.733, 0.0353, 0.0078], ["In", 0.4758, 0.7995, 0.9984], ["In", 0.7719, 0.4457, 0.9987], ["Al", 0.6021, 0.7612, 0.6395], ["O", 0.498, 0.6786, 0.6387], ["N", 0.3893, 0.2738, 0.9348], ["O", 0.9617, 0.9342, 0.7272], ["Hf", 0.4285, 0.8723, 0.7554], ["O", 0.001, 0.497, 0.9085], ["Hf", 0.4929, 0.4675, 0.8393], ["Al", 0.2241, 0.7971, 0.577], ["O", 0.4991, 0.1565, 0.729], ["O", 0.7626, 0.6006, 0.5666], ["O", 0.9791, 0.0826, 0.7894], ["Hf", 0.7727, 0.4717, 0.835], ["Hf", 0.7176, 0.2596, 0.5795], ["O", 0.8331, 0.2376, 0.7823], ["Al", 0.9864, 0.5151, 0.5628], ["O", 0.3016, 0.76, 0.6229], ["Hf", 0.4763, 0.5861, 0.9256], ["O", 0.2596, 0.924, 0.5704], ["O", 0.4803, 0.5275, 0.7143], ["O", 0.2162, 0.8846, 0.9302], ["O", 0.5472, 0.344, 0.7513], ["O", 0.6753, 0.7574, 0.6828], ["N", 0.898, 0.8666, 0.8102], ["O", 0.512, 0.091, 0.6547], ["O", 0.5587, 0.2051, 0.8853], ["Hf", 0.4754, 0.2186, 0.7852], ["O", 0.0304, 0.2776, 0.7906], ["Al", 0.994, 0.5669, 0.65], ["N", 0.897, 0.4677, 0.5245], ["Hf", 0.6547, 0.0291, 0.922], ["O", 0.4974, 0.3162, 0.6638], ["N", 0.4168, 0.0944, 0.5294], ["Hf", 0.9197, 0.2764, 0.8341], ["Al", 0.0264, 0.0337, 0.7474], ["N", 0.3547, 0.5207, 0.8055], ["Hf", 0.6757, 0.9074, 0.7044], ["O", 0.9957, 0.1611, 0.8636], ["N", 0.4305, 0.3218, 0.8301], ["N", 0.0952, 0.6424, 0.6744], ["Hf", 0.999, 0.3012, 0.6199], ["O", 0.2961, 0.6604, 0.8891], ["O", 0.1622, 0.0308, 0.674], ["Al", 0.8847, 0.4126, 0.9229], ["O", 0.5029, 0.6773, 0.5594], ["O", 0.4726, 0.7316, 0.783], ["Al", 0.7633, 0.2176, 0.9447], ["O", 0.9919, 0.9501, 0.6482], ["Hf", 0.7374, 0.983, 0.5407], ["Hf", 0.0773, 0.4238, 0.7887], ["Hf", 0.6442, 0.6977, 0.5483], ["Al", 0.0814, 0.7106, 0.8353], ["O", 0.7089, 0.0059, 0.7548], ["Hf", 0.4187, 0.4619, 0.6633], ["Hf", 0.2764, 0.7109, 0.6775], ["O", 0.9441, 0.7244, 0.7363], ["N", 0.6347, 0.0965, 0.5095], ["N", 0.941, 0.4422, 0.8262], ["N", 0.5409, 0.2399, 0.5796], ["O", 0.7977, 0.1337, 0.5618], ["Al", 0.507, 0.3776, 0.5683], ["Al", 0.3327, 0.9691, 0.9338], ["O", 0.4496, 0.4686, 0.6045], ["O", 0.3742, 0.8672, 0.8931], ["Hf", 0.2616, 0.5342, 0.8603], ["Hf", 0.6801, 0.1878, 0.8525], ["O", 0.3785, 0.9169, 0.9798], ["Al", 0.6154, 0.009, 0.6328], ["O", 0.6365, 0.5726, 0.5071], ["O", 0.0776, 0.539, 0.7481], ["O", 0.6311, 0.4366, 0.8636], ["O", 0.2001, 0.1637, 0.529], ["O", 0.6443, 0.408, 0.5701], ["O", 0.8477, 0.9636, 0.5869], ["Al", 0.3212, 0.3777, 0.8015], ["O", 0.8045, 0.4986, 0.8941], ["O", 0.9201, 0.1201, 0.6343], ["O", 0.7706, 0.3119, 0.8473], ["O", 0.1055, 0.2018, 0.6485], ["O", 0.4244, 0.1104, 0.823], ["O", 0.2976, 0.1271, 0.6121], ["O", 0.294, 0.6903, 0.555], ["Al", 0.9935, 0.5373, 0.8604], ["Al", 0.2607, 0.7885, 0.8943], ["N", 0.1473, 0.8058, 0.8634], ["Al", 0.5344, 0.2131, 0.6308], ["Hf", 0.18, 0.9017, 0.8106], ["O", 0.8906, 0.1818, 0.957], ["O", 0.0417, 0.403, 0.5804], ["N", 0.8829, 0.7712, 0.6469], ["O", 0.6055, 0.0166, 0.8604], ["O", 0.906, 0.7565, 0.5583], ["Hf", 0.629, 0.492, 0.7431], ["Al", 0.7492, 0.1314, 0.7728], ["Hf", 0.0828, 0.9265, 0.9032], ["O", 0.3337, 0.9051, 0.8063], ["O", 0.1371, 0.7948, 0.53], ["Al", 0.5002, 0.8197, 0.9091], ["O", 0.3035, 0.1795, 0.6931], ["O", 0.6261, 0.1808, 0.7948], ["O", 0.9277, 0.3085, 0.8947], ["O", 0.0864, 0.0813, 0.9197], ["N", 0.6492, 0.1395, 0.9677], ["O", 0.2398, 0.3762, 0.9716], ["Al", 0.0657, 0.1739, 0.5316], ["O", 0.3416, 0.9734, 0.7183], ["O", 0.5189, 0.613, 0.8662], ["Hf", 0.7386, 0.4808, 0.5325], ["O", 0.098, 0.7708, 0.6002], ["O", 0.9557, 0.6661, 0.8484], ["Hf", 0.3988, 0.6094, 0.7562], ["N", 0.1657, 0.8153, 0.6984], ["Al", 0.0344, 0.0823, 0.6625], ["Hf", 0.0924, 0.6904, 0.7342], ["O", 0.7386, 0.1939, 0.723], ["N", 0.2389, 0.2031, 0.8823], ["Al", 0.9, 0.8483, 0.7565], ["Al", 0.542, 0.1197, 0.5511], ["O", 0.9213, 0.3632, 0.7335], ["N", 0.1394, 0.3445, 0.7325], ["O", 0.7811, 0.8233, 0.7347], ["Hf", 0.4496, 0.9668, 0.8482], ["Al", 0.2266, 0.142, 0.6541], ["O", 0.0088, 0.14, 0.7138], ["Al", 0.8648, 0.8787, 0.9254], ["Al", 0.2672, 0.2881, 0.7188], ["O", 0.1513, 0.9794, 0.757], ["Al", 0.794, 0.3323, 0.7488], ["Al", 0.6834, 0.4476, 0.9124], ["O", 0.3787, 0.5141, 0.9619], ["O", 0.5757, 0.8903, 0.6474], ["N", 0.8292, 0.9461, 0.4963], ["O", 0.8795, 0.5518, 0.6806], ["O", 0.7376, 0.4284, 0.7799], ["Hf", 0.228, 0.2121, 0.9416], ["Hf", 0.4015, 0.205, 0.8773], ["O", 0.7167, 0.6028, 0.73], ["Al", 0.9215, 0.0841, 0.5778], ["O", 0.8809, 0.2996, 0.6638], ["N", 0.1191, 0.0002, 0.8478], ["O", 0.6019, 0.5179, 0.9408], ["Al", 0.8584, 0.9196, 0.6361], ["Hf", 0.8103, 0.6935, 0.7001], ["O", 0.7712, 0.9553, 0.9496], ["O", 0.9385, 0.4177, 0.9731], ["Al", 0.8409, 0.6972, 0.5968], ["Al", 0.4468, 0.0551, 0.7005], ["O", 0.0173, 0.1885, 0.5796], ["Al", 0.2082, 0.9474, 0.7103], ["O", 0.3379, 0.2911, 0.7625], ["Hf", 0.7981, 0.1601, 0.6674], ["O", 0.2574, 0.6031, 0.7272], ["O", 0.765, 0.3123, 0.5212], ["Hf", 0.5828, 0.6984, 0.8244], ["O", 0.7979, 0.7957, 0.8946], ["Hf", 0.9238, 0.0108, 0.8341], ["Hf", 0.8251, 0.7519, 0.8422], ["O", 0.6093, 0.0305, 0.5827], ["O", 0.0559, 0.6044, 0.5338], ["O", 0.9431, 0.5913, 0.6035], ["Al", 0.9862, 0.1967, 0.919], ["N", 0.7477, 0.9985, 0.6625], ["O", 0.5267, 0.9394, 0.7949], ["N", 0.7532, 0.358, 0.9443], ["O", 0.2952, 0.3961, 0.687], ["N", 0.7809, 0.0719, 0.8245], ["O", 0.3971, 0.4694, 0.8878], ["N", 0.0383, 0.4348, 0.6618], ["O", 0.2696, 0.074, 0.9606], ["O", 0.1179, 0.5776, 0.8402], ["O", 0.9847, 0.8295, 0.9446], ["O", 0.3961, 0.052, 0.8961], ["O", 0.5508, 0.9281, 0.9308], ["O", 0.8581, 0.3221, 0.5864], ["Hf", 0.0994, 0.437, 0.9491], ["N", 0.0813, 0.2729, 0.9488], ["Al", 0.9032, 0.3295, 0.5341], ["O", 0.7565, 0.1427, 0.9007], ["O", 0.1174, 0.7597, 0.7882], ["Hf", 0.5993, 0.2664, 0.7059], ["Al", 0.9109, 0.4181, 0.6861], ["Hf", 0.3967, 0.6413, 0.598], ["O", 0.2113, 0.4514, 0.9057], ["O", 0.0055, 0.0504, 0.5346], ["O", 0.5562, 0.552, 0.7914], ["Al", 0.1297, 0.1246, 0.8699], ["O", 0.709, 0.3829, 0.7095], ["O", 0.9308, 0.9569, 0.8913], ["O", 0.6951, 0.8053, 0.8136], ["N", 0.6768, 0.2177, 0.6413], ["O", 0.5339, 0.8176, 0.8589], ["N", 0.4901, 0.7249, 0.9459], ["Al", 0.3334, 0.409, 0.9336], ["Hf", 0.1569, 0.4779, 0.6976], ["O", 0.1994, 0.3999, 0.8212], ["O", 0.3804, 0.7521, 0.7198], ["Hf", 0.6762, 0.9553, 0.8102], ["Hf", 0.044, 0.802, 0.6525], ["Al", 0.023, 0.2629, 0.7378], ["O", 0.3167, 0.5713, 0.6497], ["O", 0.6712, 0.8367, 0.528], ["O", 0.5275, 0.9453, 0.7185], ["O", 0.6971, 0.7443, 0.6026], ["Hf", 0.2865, 0.065, 0.5608], ["N", 0.435, 0.3798, 0.5222], ["O", 0.1249, 0.5773, 0.9779], ["Al", 0.0337, 0.7316, 0.5526], ["O", 0.7318, 0.6231, 0.831], ["O", 0.9892, 0.2601, 0.507]]}, "structure_after_r2scan": {"lattice_angstrom": [[13.113, 0.0, 0.0], [0.0, 13.113, 0.0], [0.0, 0.0, 34.07]], "sites_fractional": [["In", 0.9875, 0.9625, 0.4788], ["In", 0.3829, 0.2318, 0.5048], ["In", 0.9973, 0.5011, 0.473], ["In", 0.237, 0.6511, 0.5045], ["In", 0.5203, 0.0279, 0.474], ["In", 0.7425, 0.192, 0.4783], ["In", 0.5124, 0.4698, 0.4819], ["In", 0.7718, 0.8013, 0.471], ["Sb", 0.1385, 0.3623, 0.4421], ["Sb", 0.3751, 0.1386, 0.4299], ["Sb", 0.1443, 0.8544, 0.4403], ["Sb", 0.3714, 0.6008, 0.4408], ["Sb", 0.6434, 0.3586, 0.4323], ["Sb", 0.8941, 0.1172, 0.4296], ["Sb", 0.6113, 0.8763, 0.4266], ["Sb", 0.8763, 0.6409, 0.4317], ["In", 0.0077, 0.2617, 0.3866], ["In", 0.239, 0.9932, 0.3875], ["In", 0.0124, 0.7625, 0.3849], ["In", 0.2378, 0.4877, 0.3868], ["In", 0.5054, 0.2559, 0.383], ["In", 0.753, 0.0036, 0.3843], ["In", 0.486, 0.7392, 0.386], ["In", 0.7533, 0.5022, 0.3855], ["Sb", 0.125, 0.125, 0.3368], ["Sb", 0.375, 0.375, 0.3368], ["Sb", 0.125, 0.625, 0.3368], ["Sb", 0.375, 0.875, 0.3368], ["Sb", 0.625, 0.125, 0.3368], ["Sb", 0.875, 0.375, 0.3368], ["Sb", 0.625, 0.625, 0.3368], ["Sb", 0.875, 0.875, 0.3368], ["In", 0.0, 0.0, 0.2887], ["In", 0.25, 0.25, 0.2887], ["In", 0.0, 0.5, 0.2887], ["In", 0.25, 0.75, 0.2887], ["In", 0.5, 0.0, 0.2887], ["In", 0.75, 0.25, 0.2887], ["In", 0.5, 0.5, 0.2887], ["In", 0.75, 0.75, 0.2887], ["Sb", 0.125, 0.375, 0.2406], ["Sb", 0.375, 0.125, 0.2406], ["Sb", 0.125, 0.875, 0.2406], ["Sb", 0.375, 0.625, 0.2406], ["Sb", 0.625, 0.375, 0.2406], ["Sb", 0.875, 0.125, 0.2406], ["Sb", 0.625, 0.875, 0.2406], ["Sb", 0.875, 0.625, 0.2406], ["In", 0.0, 0.25, 0.1924], ["In", 0.25, 0.0, 0.1924], ["In", 0.0, 0.75, 0.1924], ["In", 0.25, 0.5, 0.1924], ["In", 0.5, 0.25, 0.1924], ["In", 0.75, 0.0, 0.1924], ["In", 0.5, 0.75, 0.1924], ["In", 0.75, 0.5, 0.1924], ["Sb", 0.125, 0.125, 0.1443], ["Sb", 0.375, 0.375, 0.1443], ["Sb", 0.125, 0.625, 0.1443], ["Sb", 0.375, 0.875, 0.1443], ["Sb", 0.625, 0.125, 0.1443], ["Sb", 0.875, 0.375, 0.1443], ["Sb", 0.625, 0.625, 0.1443], ["Sb", 0.875, 0.875, 0.1443], ["In", 0.0076, 0.9904, 0.0961], ["In", 0.2553, 0.2465, 0.0966], ["In", 0.9982, 0.4996, 0.0945], ["In", 0.2477, 0.7508, 0.0975], ["In", 0.5055, 0.997, 0.097], ["In", 0.7467, 0.251, 0.0963], ["In", 0.5043, 0.4959, 0.0956], ["In", 0.7602, 0.7386, 0.0927], ["Sb", 0.1319, 0.3751, 0.0519], ["Sb", 0.3976, 0.1352, 0.0481], ["Sb", 0.1221, 0.8567, 0.0428], ["Sb", 0.3883, 0.6406, 0.052], ["Sb", 0.6007, 0.3475, 0.0445], ["Sb", 0.8852, 0.1282, 0.0522], ["Sb", 0.631, 0.8724, 0.0483], ["Sb", 0.8724, 0.6041, 0.0356], ["In", 0.9983, 0.254, 0.0001], ["In", 0.2835, 0.9784, 0.0151], ["In", 0.0394, 0.6956, 0.9888], ["In", 0.2725, 0.5055, 0.0083], ["In", 0.5174, 0.2098, 0.9779], ["In", 0.7446, 0.0182, 0.0069], ["In", 0.4857, 0.7803, 0.9992], ["In", 0.745, 0.4412, 0.9967], ["Al", 0.6195, 0.7388, 0.6401], ["O", 0.5183, 0.6529, 0.6406], ["N", 0.4036, 0.2548, 0.9341], ["O", 0.9826, 0.9066, 0.7278], ["Hf", 0.4463, 0.8502, 0.7566], ["O", 0.019, 0.4737, 0.9071], ["Hf", 0.5083, 0.4451, 0.8405], ["Al", 0.2491, 0.7754, 0.5785], ["O", 0.5136, 0.1329, 0.7298], ["O", 0.7826, 0.5821, 0.5674], ["O", 0.9927, 0.0595, 0.7881], ["Hf", 0.7894, 0.4503, 0.8371], ["Hf", 0.736, 0.243, 0.5796], ["O", 0.8471, 0.2189, 0.7786], ["Al", 0.0111, 0.4997, 0.5606], ["O", 0.3254, 0.7386, 0.6246], ["Hf", 0.4982, 0.5627, 0.9279], ["O", 0.2882, 0.9006, 0.5709], ["O", 0.4966, 0.5047, 0.7156], ["O", 0.2281, 0.8639, 0.9303], ["O", 0.565, 0.3215, 0.752], ["O", 0.6956, 0.7363, 0.6823], ["N", 0.9076, 0.8468, 0.8106], ["O", 0.5332, 0.0693, 0.6556], ["O", 0.5742, 0.1663, 0.8889], ["Hf", 0.4905, 0.1955, 0.7853], ["O", 0.0449, 0.254, 0.7904], ["Al", 0.0141, 0.5463, 0.6493], ["N", 0.9168, 0.4555, 0.5237], ["Hf", 0.6599, 0.0161, 0.9216], ["O", 0.5182, 0.2946, 0.6651], ["N", 0.4344, 0.0785, 0.5293], ["Hf", 0.9331, 0.2533, 0.834], ["Al", 0.0436, 0.0097, 0.747], ["N", 0.3729, 0.497, 0.8068], ["Hf", 0.6943, 0.8849, 0.7043], ["O", 0.011, 0.1404, 0.8631], ["N", 0.4478, 0.2983, 0.8315], ["N", 0.1125, 0.6223, 0.6747], ["Hf", 0.0148, 0.2784, 0.6203], ["O", 0.3077, 0.6399, 0.8884], ["O", 0.1797, 0.0076, 0.6734], ["Al", 0.9019, 0.3918, 0.9244], ["O", 0.5208, 0.6533, 0.5607], ["O", 0.4873, 0.7089, 0.785], ["Al", 0.7774, 0.1982, 0.9454], ["O", 0.0072, 0.9289, 0.6482], ["Hf", 0.7522, 0.966, 0.5399], ["Hf", 0.0921, 0.4, 0.7879], ["Hf", 0.6612, 0.6788, 0.5492], ["Al", 0.0963, 0.6886, 0.8352], ["O", 0.7276, 0.9799, 0.7555], ["Hf", 0.4367, 0.4373, 0.6654], ["Hf", 0.2971, 0.6897, 0.6786], ["O", 0.961, 0.6988, 0.7371], ["N", 0.6503, 0.0834, 0.5096], ["N", 0.9557, 0.4186, 0.8258], ["N", 0.5586, 0.2216, 0.5804], ["O", 0.8125, 0.115, 0.5617], ["Al", 0.5266, 0.3596, 0.57], ["Al", 0.3453, 0.9473, 0.9334], ["O", 0.4671, 0.4473, 0.6064], ["O", 0.387, 0.8431, 0.8939], ["Hf", 0.2764, 0.5127, 0.8608], ["Hf", 0.6946, 0.1641, 0.8526], ["O", 0.3887, 0.8969, 0.98], ["Al", 0.632, 0.9841, 0.6323], ["O", 0.6566, 0.5543, 0.5075], ["O", 0.0972, 0.5155, 0.7477], ["O", 0.6465, 0.413, 0.8658], ["O", 0.2124, 0.1347, 0.5286], ["O", 0.6625, 0.3903, 0.5707], ["O", 0.8638, 0.9431, 0.5859], ["Al", 0.3374, 0.3543, 0.8028], ["O", 0.8214, 0.4773, 0.8955], ["O", 0.9384, 0.0995, 0.6332], ["O", 0.7835, 0.2892, 0.8455], ["O", 0.1221, 0.1778, 0.6469], ["O", 0.4429, 0.087, 0.823], ["O", 0.3139, 0.1069, 0.6113], ["O", 0.3069, 0.6559, 0.5599], ["Al", 0.0104, 0.515, 0.8596], ["Al", 0.2723, 0.7672, 0.895], ["N", 0.1592, 0.7849, 0.8637], ["Al", 0.5554, 0.1925, 0.6316], ["Hf", 0.1953, 0.8809, 0.8111], ["O", 0.9045, 0.1616, 0.957], ["O", 0.0486, 0.3756, 0.5749], ["N", 0.902, 0.7482, 0.6462], ["O", 0.6241, 0.9921, 0.8597], ["O", 0.9288, 0.7361, 0.5577], ["Hf", 0.6439, 0.4691, 0.7438], ["Al", 0.7634, 0.1106, 0.7719], ["Hf", 0.0936, 0.9043, 0.9039], ["O", 0.3496, 0.884, 0.8067], ["O", 0.1637, 0.7736, 0.5311], ["Al", 0.5128, 0.7975, 0.9102], ["O", 0.3165, 0.1577, 0.6934], ["O", 0.6413, 0.1589, 0.7945], ["O", 0.9387, 0.2866, 0.8946], ["O", 0.0988, 0.0594, 0.9192], ["N", 0.6609, 0.1244, 0.9682], ["O", 0.2541, 0.3572, 0.9716], ["Al", 0.0798, 0.1523, 0.5304], ["O", 0.3609, 0.9512, 0.7186], ["O", 0.538, 0.5895, 0.8687], ["Hf", 0.758, 0.4629, 0.5332], ["O", 0.1204, 0.7559, 0.6016], ["O", 0.9704, 0.6436, 0.8477], ["Hf", 0.4164, 0.5869, 0.7575], ["N", 0.1857, 0.7941, 0.6992], ["Al", 0.0515, 0.0603, 0.6619], ["Hf", 0.1105, 0.667, 0.7348], ["O", 0.7466, 0.1537, 0.7204], ["N", 0.2545, 0.1799, 0.8823], ["Al", 0.9168, 0.8235, 0.757], ["Al", 0.5591, 0.1013, 0.552], ["O", 0.9444, 0.3508, 0.7346], ["N", 0.1542, 0.3212, 0.7317], ["O", 0.7995, 0.7994, 0.7343], ["Hf", 0.4667, 0.9426, 0.8485], ["Al", 0.244, 0.1197, 0.6536], ["O", 0.0256, 0.116, 0.7133], ["Al", 0.8743, 0.8619, 0.9254], ["Al", 0.2827, 0.2646, 0.7198], ["O", 0.1694, 0.9594, 0.7572], ["Al", 0.8179, 0.3266, 0.7513], ["Al", 0.7015, 0.4259, 0.9134], ["O", 0.3964, 0.4933, 0.9628], ["O", 0.5904, 0.8671, 0.6476], ["N", 0.8391, 0.9296, 0.4944], ["O", 0.8993, 0.5291, 0.6792], ["O", 0.757, 0.4179, 0.7811], ["Hf", 0.2425, 0.1937, 0.9415], ["Hf", 0.4161, 0.1811, 0.8777], ["O", 0.7308, 0.5761, 0.7259], ["Al", 0.9357, 0.0645, 0.5773], ["O", 0.9041, 0.2756, 0.6663], ["N", 0.1305, 0.978, 0.8474], ["O", 0.6287, 0.4996, 0.9452], ["Al", 0.8745, 0.8969, 0.6348], ["Hf", 0.8286, 0.6703, 0.6995], ["O", 0.7799, 0.9393, 0.9487], ["O", 0.9618, 0.3995, 0.9717], ["Al", 0.8623, 0.6767, 0.596], ["Al", 0.4684, 0.0295, 0.7011], ["O", 0.0288, 0.1712, 0.5778], ["Al", 0.2275, 0.927, 0.7108], ["O", 0.3533, 0.2689, 0.7635], ["Hf", 0.8151, 0.1366, 0.6673], ["O", 0.275, 0.5814, 0.7284], ["O", 0.79, 0.2987, 0.5229], ["Hf", 0.5976, 0.6759, 0.8261], ["O", 0.8103, 0.7754, 0.8949], ["Hf", 0.9393, 0.9909, 0.8338], ["Hf", 0.8392, 0.7294, 0.8432], ["O", 0.6242, 0.0088, 0.5824], ["O", 0.087, 0.589, 0.5337], ["O", 0.9692, 0.5722, 0.6021], ["Al", 0.9998, 0.1756, 0.9191], ["N", 0.7645, 0.9739, 0.6611], ["O", 0.5463, 0.9138, 0.7955], ["N", 0.7691, 0.3388, 0.9463], ["O", 0.313, 0.3721, 0.6883], ["N", 0.7975, 0.0558, 0.8242], ["O", 0.4149, 0.4499, 0.889], ["N", 0.0588, 0.4133, 0.6595], ["O", 0.2834, 0.0541, 0.9593], ["O", 0.1338, 0.5562, 0.8392], ["O", 0.9948, 0.8111, 0.944], ["O", 0.408, 0.0272, 0.8952], ["O", 0.5609, 0.9093, 0.9301], ["O", 0.8738, 0.3054, 0.5895], ["Hf", 0.1133, 0.4179, 0.9497], ["N", 0.096, 0.2517, 0.9482], ["Al", 0.9354, 0.3178, 0.5383], ["O", 0.7714, 0.1235, 0.901], ["O", 0.1317, 0.7405, 0.7884], ["Hf", 0.6188, 0.2406, 0.7075], ["Al", 0.9328, 0.3973, 0.6858], ["Hf", 0.4173, 0.6134, 0.6001], ["O", 0.2286, 0.4286, 0.9054], ["O", 0.0155, 0.0313, 0.5334], ["O", 0.5731, 0.5305, 0.7922], ["Al", 0.1442, 0.1018, 0.8702], ["O", 0.7295, 0.3558, 0.7123], ["O", 0.9422, 0.9367, 0.8908], ["O", 0.7093, 0.7804, 0.8141], ["N", 0.6972, 0.1985, 0.6412], ["O", 0.5482, 0.7944, 0.8602], ["N", 0.5047, 0.7022, 0.947], ["Al", 0.3479, 0.3899, 0.9339], ["Hf", 0.1758, 0.4552, 0.6974], ["O", 0.2142, 0.3777, 0.8205], ["O", 0.3998, 0.7293, 0.7212], ["Hf", 0.6964, 0.9313, 0.8104], ["Hf", 0.0634, 0.7826, 0.654], ["Al", 0.0378, 0.2393, 0.7378], ["O", 0.3339, 0.5469, 0.652], ["O", 0.685, 0.8174, 0.528], ["O", 0.5465, 0.9212, 0.7192], ["O", 0.7143, 0.7253, 0.6028], ["Hf", 0.3043, 0.0432, 0.5601], ["N", 0.4561, 0.3656, 0.5236], ["O", 0.1382, 0.5634, 0.9757], ["Al", 0.0575, 0.7174, 0.5544], ["O", 0.747, 0.6004, 0.8331], ["O", 0.0084, 0.2444, 0.5063]]}, "definitions": "The barrier for holes is the channel's valence edge less the insulator's, and that for electrons is the insulator's conduction edge less the channel's. By our own rule, the glass's valence edge passes over one filled level for every 20 anions, which in oxides usually puts it 0.2 to 0.7 eV under the highest, and with nitrogen can put it further. Its conduction edge passes over up to as many empty levels that are spread over fewer than ten atoms.", "notes_on_the_results": {"caveats": ["The channel has next to no gap in this calculation, and any that the real one has would lower the barrier for electrons."]}, "run_times": ["r²SCAN and HSE06 on the channel's crystal in our DFT code (8 atoms): 59 s on 16 vCPUs (AMD EPYC).", "melt, quench and vibrations of the glass with PET-MAD, 6 runs (114 atoms): 3,104 to 4,281 s each on 4 vCPUs (AMD EPYC).", "r²SCAN relaxation of the glass in our DFT code, 6 runs (114 atoms): 205 to 747 s each on 16 vCPUs (Intel Xeon).", "levels of the glass in our DFT code, once with HSE06 and twice with dielectric-dependent PBE0, 6 runs (114 atoms): 409 to 640 s each on 16 vCPUs (AMD EPYC).", "melt and quench of the insulator on the channel with PET-MAD, 10 runs (296 atoms): 1,260 to 3,901 s each on 16 vCPUs (AMD EPYC).", "r²SCAN relaxation of the stack in our DFT code, 10 runs (296 atoms): 622 to 1,046 s each on 16 vCPUs (AMD EPYC, Intel Xeon)."]}